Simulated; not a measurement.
{"formula": "NiCu3", "space_group": "P4/mmm", "property": "orbital make-up of the electronic states", "method": {"name": "r²SCAN, with Löwdin's projections of the states", "program": "our DFT code", "known_error": "In our tests on 61 crystals, our DFT code and VASP agreed within 0.05 eV on a centre and 1 point on a share nine times in ten, but another choice of orbitals often changes a share by 10 to 60% of itself, and typically moves a centre by 0.1 eV, or by 0.3 for an early metal's d and 0.7 for a metal's p."}, "notes": ["Our DFT code projects the states on free atoms' orbitals, made orthogonal by Löwdin's method, and our own script averages over energy, so counts and shares are approximate.", "A shell's centre is the mean energy of the middle 80% of its filled states, over all its element's atoms, and its marks are the means around their 10% and 90% points. Its count includes its share of the bonds, so a formally empty shell has one too.", "Energies are from the Fermi level, and states are counted down to −12 eV. A shell may have gaps between its marks, so its centre is a mean and needn't be a level. Weight in a distant band can pull a mark far out, and the centre too.", "Densities of states are of both spins, and are converged to about 5%, except beside narrow peaks and in dips. Those at the Fermi level are averaged over about 0.1 eV, so beside a steep edge they take in its tail.", "The rest of the states lies in shells that aren't named, such as most elements' outer s, or in no orbital, as between the atoms. Most metals' empty p shells aren't projected on, so their neighbours' counts and shares take in part of that weight."], "structure": {"cell": {"a": 2.509, "c": 7.075}, "sites": [["Ni", "1a", 0, 0, 0], ["Cu", "1b", 0, 0, 0.5], ["Cu", "2h", 0.5, 0.5, 0.2452]], "relaxed_in": "r²SCAN", "starting_structure": "a calculated one from the Alexandria database"}, "values": {"filled_shells": {"Ni 3d": {"electrons_per_atom": 9.0, "centre_eV": -1.47, "lower_mark_eV": -3.7, "upper_mark_eV": -0.4}, "Cu 3d": {"electrons_per_atom": 9.8, "centre_eV": -2.99, "lower_mark_eV": -4.6, "upper_mark_eV": -1.5}}, "states_at_the_fermi_level_per_eV_per_atom": 0.5, "mean_states_per_eV_per_atom_in_ranges_from_the_fermi_level": {"−1.5 to 0 eV": 1.38, "−0.3 to 0 eV": 0.67, "0 to 0.3 eV": 0.43, "0 to 1.5 eV": 0.32}, "shares_at_the_fermi_level_percent": {"Ni 3d": 48, "Cu 3d": 20, "the rest": 32}, "states_at_the_fermi_level_per_eV_per_atom_of_its_element": {"Ni 3d": 0.96, "Cu 3d": 0.14}}, "ground_state": {"method": "r²SCAN", "program": "our DFT code", "energy_above_hull_meV_per_atom": 29, "magnetic_order": "none"}, "notes_on_the_results": {"notes": ["Within 1.5 eV of the Fermi level the density of states, per eV and atom and averaged over about 0.1 eV, is highest (1.89) at −0.45 eV. Within 1.5 eV of the Fermi level it is lowest (0.26) at +0.85 eV."]}, "run_times": {"this_property": ["Our DFT code, r²SCAN single point with density of states (4 atoms, 980 k-points, 6,760-point k-mesh for the density of states): 21 s on 4 vCPUs (AMD EPYC)."]}}